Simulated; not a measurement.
{"formula": "CaFe4Sb12", "space_group": "Im-3", "property": "orbital make-up of the electronic states", "method": {"name": "r²SCAN, with Löwdin's projections of the states", "program": "our DFT code", "known_error": "In our tests on 61 crystals, our DFT code and VASP agreed within 0.05 eV on a centre and 1 point on a share nine times in ten, but another choice of orbitals often changes a share by 10 to 60% of itself, and typically moves a centre by 0.1 eV, or by 0.3 for an early metal's d and 0.7 for a metal's p."}, "notes": ["Our DFT code projects the states on free atoms' orbitals, made orthogonal by Löwdin's method, and our own script averages over energy, so counts and shares are approximate.", "A shell's centre is the mean energy of the middle 80% of its filled states, over all its element's atoms, and its marks are the means around their 10% and 90% points. Its count includes its share of the bonds, so a formally empty shell has one too.", "Energies are from the Fermi level, and states are counted down to −12 eV, or −17 for Sb 5s and Sb 5p. A shell may have gaps between its marks, so its centre is a mean and needn't be a level. Weight in a distant band can pull a mark far out, and the centre too.", "Densities of states are of both spins, and are converged to about 5%, except beside narrow peaks and in dips. Those at the Fermi level are averaged over about 0.1 eV, so beside a steep edge they take in its tail.", "The rest of the states lies in shells that aren't named, such as most elements' outer s, or in no orbital, as between the atoms. Most metals' empty p shells aren't projected on, so their neighbours' counts and shares take in part of that weight.", "The empty d shell of Ca is projected on for the shares, and not for the counts.", "The d shell of Ca is wide enough to take in part of the neighbours' states, so its weight at the Fermi level can be too high.", "These states are calculated without spin–orbit coupling, which would split Sb 5p.", "The remaining notes are on the crystal's structure and ground state.", "r²SCAN puts the magnetic metals Cr, Fe and Co too low in energy beside many of their compounds, so one that has been made can seem unstable, most of all where that element is among its competing phases.", "r²SCAN can give a metal moments that are too large, or that the real one lacks, and can choose the wrong order."], "structure": {"cell": {"a": 9.199}, "sites": [["Ca", "2a", 0, 0, 0], ["Fe", "8c", 0.25, 0.25, 0.25], ["Sb", "24g", 0, 0.1598, 0.3364]], "relaxed_in": "r²SCAN", "starting_structure": "a calculated one from the Materials Project"}, "values": {"filled_shells": {"Fe 3d": {"electrons_per_atom": 7.0, "centre_eV": -1.8, "lower_mark_eV": -3.5, "upper_mark_eV": -0.4}, "Sb 5s": {"electrons_per_atom": 1.7, "centre_eV": -9.35, "lower_mark_eV": -11.6, "upper_mark_eV": -5.0}, "Sb 5p": {"electrons_per_atom": 3.4, "centre_eV": -3.13, "lower_mark_eV": -7.1, "upper_mark_eV": -0.9}}, "states_at_the_fermi_level_per_eV_per_atom": 0.25, "mean_states_per_eV_per_atom_in_ranges_from_the_fermi_level": {"−1.5 to 0 eV": 0.81, "−0.3 to 0 eV": 0.49, "0 to 0.3 eV": 0.21, "0 to 1.5 eV": 0.45}, "shares_at_the_fermi_level_percent": {"Fe 3d": 53, "Sb 5p": 33, "Sb 5s": 4, "Ca 3d": 4, "the rest": 6}, "states_at_the_fermi_level_per_eV_per_atom_of_its_element": {"Ca 3d": 0.17, "Fe 3d": 0.57, "Sb 5s": 0.016, "Sb 5p": 0.12}}, "ground_state": {"method": "r²SCAN", "program": "our DFT code", "energy_above_hull_meV_per_atom": 47, "magnetic_order": "antiferromagnetic"}, "notes_on_the_results": {"notes": ["Within 1.5 eV of the Fermi level the density of states, per eV and atom and averaged over about 0.1 eV, is highest (1.55) at the lower end of that range. Within 1.5 eV of the Fermi level it is lowest (0.19) at +0.55 eV."]}, "run_times": {"this_property": ["Our DFT code, r²SCAN single point with density of states, 2 runs (34 atoms, 4×4×4 k-mesh, 7×7×7 k-mesh for the density of states, spin-polarised): 1.8 to 2.2 min each on 16 vCPUs (AMD EPYC).", "Of these, the runs added for the analysis of the shells (methods run: r²SCAN) used 35 vCPU-minutes.", "Of these, the runs added for the analysis of the Fermi level (methods run: r²SCAN) used 29 vCPU-minutes.", "A calculation may also rest on runs that weren't added for it."]}}